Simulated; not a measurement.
{"material": "amorphous Ga₀.₈La₀.₂O₁.₀₉N₀.₂₇ on GaN", "family": "amorphous insulators on GaN and silicon carbide", "design": {"channel": "GaN", "host": "Ga", "guest": "La", "share": 0.2, "nitrogen": 0.2}, "what": "one cell of amorphous Ga₀.₈La₀.₂O₁.₀₉N₀.₂₇", "formula": "Ga40La10N14O54", "method": "Quenched from the melt with the learned potential PET-MAD, which also gave the vibrations, and relaxed with its cell in r²SCAN (our DFT code). The gap with vibrations is from one snapshot, so its difference from the gap at rest is noisy. A gap is at Γ. It passes over one filled level for every 20 anions, and up to as many empty ones that are spread over fewer than ten atoms. The optical permittivity is from r²SCAN in VASP.", "check_against_measurements": {"summary": "Barriers for holes were compared with 18 photoemission values from three groups, mostly of simple oxides on GaN. A change of insulator within one group's values was 0.63 eV off, against 1.03 eV for predicting no change, but among the metal oxides alone it was hardly better than predicting no change. Barriers for electrons failed the same check (1.6 eV off, no better than no change), and oxynitrides, the interface's own dipole and the other properties are unchecked.", "properties": {"barrier for holes": {"bar": "missed, with an error in a change of 0.63 eV, where 0.5 was allowed and predicting no change gives 1.03", "least_change_taken_as_resolved": "0.65 eV"}}, "failed": {"barrier for electrons": "an error in a change of 1.63 eV, against a bar of 0.50 and 1.60 for predicting no change"}}, "known_limit": "Against 12 measured cases on GaN and SiC, ten of this method's conduction edges were within about 0.8 eV, as often high as low. MgO's was about 3 eV too low, and that of an oxide of Al and Ti 1.5 eV too high. So a change in the barrier for electrons between insulators was no better than predicting none.", "caveats": ["By our own rule, a cell is partly crystallised if its cations' strongest Bragg peak is over half a perfect crystal's. Glassy ones have 0.15 to 0.4 of it, and some lie between.", "The hybrid's gaps of these glasses can miss those of real films by about 2 eV either way. Silica's is 9.9 eV against a measured 8.9 (Afanas'ev and Stesmans, 2000), and MgO's barriers on GaN are 2.3 eV for holes and 0.1 for electrons, against a measured 1.2 and 2.8 (Supardan and colleagues, 2019)."], "quench_ps": 13.8, "partly_crystallised": false, "density_g_cm3": 5.008, "optical_permittivity_zz": 3.751, "gap_ev": {"r2scan": 2.574, "hse06": 3.497, "dielectric_dependent_pbe0": 4.364, "dielectric_dependent_pbe0_with_vibrations": 4.262}, "cations": {"Ga": {"anions_around": 4.025, "median_bond_angstrom": 1.884}, "La": {"anions_around": 6.9, "median_bond_angstrom": 2.511}}, "largest_force_left_ev_angstrom": 0.05, "structure_from_learned_potential": {"lattice_angstrom": [[12.024, 0.0, 0.0], [0.0, 12.024, 0.0], [0.0, 0.0, 12.024]], "sites_fractional": [["La", 0.3785, 0.4369, 0.7763], ["Ga", 0.5878, 0.9013, 0.1415], ["Ga", 0.789, 0.265, 0.4807], ["Ga", 0.6305, 0.6075, 0.5451], ["La", 0.91, 0.5111, 0.3955], ["O", 0.1903, 0.606, 0.0439], ["O", 0.9523, 0.5614, 0.5771], ["O", 0.3453, 0.2044, 0.8259], ["O", 0.8857, 0.8771, 0.5453], ["Ga", 0.2254, 0.6939, 0.7437], ["N", 0.3101, 0.056, 0.581], ["Ga", 0.6625, 0.0958, 0.5609], ["O", 0.7722, 0.8506, 0.7992], ["N", 0.7407, 0.4625, 0.7216], ["Ga", 0.8356, 0.9721, 0.4346], ["Ga", 0.4854, 0.7186, 0.8321], ["O", 0.8077, 0.6669, 0.0424], ["Ga", 0.3917, 0.4723, 0.3288], ["N", 0.3482, 0.3229, 0.3563], ["Ga", 0.0613, 0.2976, 0.4461], ["O", 0.6834, 0.2452, 0.5996], ["N", 0.5092, 0.863, 0.7914], ["N", 0.6686, 0.7213, 0.6402], ["O", 0.6789, 0.0567, 0.8932], ["O", 0.8529, 0.7305, 0.2951], ["N", 0.1066, 0.7285, 0.8384], ["Ga", 0.3049, 0.1739, 0.6843], ["O", 0.3415, 0.5274, 0.4681], ["Ga", 0.7149, 0.6184, 0.7674], ["N", 0.1923, 0.389, 0.1449], ["O", 0.1416, 0.1968, 0.6786], ["O", 0.5656, 0.1901, 0.2549], ["Ga", 0.1204, 0.349, 0.7006], ["O", 0.6505, 0.8451, 0.0081], ["O", 0.5458, 0.6261, 0.0787], ["O", 0.0942, 0.1593, 0.9045], ["O", 0.4528, 0.9522, 0.116], ["O", 0.0126, 0.5815, 0.2426], ["Ga", 0.6441, 0.0765, 0.3289], ["Ga", 0.2202, 0.9286, 0.6184], ["O", 0.9935, 0.4057, 0.7627], ["La", 0.6787, 0.1772, 0.0645], ["La", 0.0325, 0.8148, 0.3538], ["Ga", 0.2249, 0.2782, 0.2562], ["Ga", 0.0513, 0.4466, 0.1773], ["La", 0.9508, 0.1553, 0.2397], ["Ga", 0.4234, 0.999, 0.4798], ["Ga", 0.493, 0.6455, 0.216], ["Ga", 0.2928, 0.5125, 0.1096], ["O", 0.7016, 0.9012, 0.3998], ["O", 0.951, 0.4533, 0.0567], ["O", 0.5475, 0.4877, 0.5723], ["O", 0.0016, 0.3605, 0.3028], ["Ga", 0.8912, 0.4951, 0.6994], ["O", 0.3539, 0.3124, 0.6249], ["N", 0.1428, 0.3953, 0.5408], ["Ga", 0.2186, 0.0744, 0.4344], ["Ga", 0.6401, 0.9157, 0.862], ["O", 0.5865, 0.7696, 0.2404], ["O", 0.2619, 0.7819, 0.6237], ["O", 0.7882, 0.512, 0.2195], ["O", 0.1987, 0.3866, 0.839], ["Ga", 0.6645, 0.6922, 0.0078], ["Ga", 0.0626, 0.0955, 0.7676], ["O", 0.8708, 0.6202, 0.8012], ["Ga", 0.6759, 0.4828, 0.318], ["Ga", 0.6246, 0.3798, 0.6495], ["N", 0.346, 0.5966, 0.2373], ["O", 0.6832, 0.0088, 0.1949], ["O", 0.1587, 0.9689, 0.7552], ["O", 0.2259, 0.8571, 0.0165], ["La", 0.9158, 0.7838, 0.9129], ["O", 0.6877, 0.6229, 0.4058], ["La", 0.2803, 0.981, 0.166], ["O", 0.0045, 0.7565, 0.0995], ["Ga", 0.1088, 0.5516, 0.563], ["Ga", 0.7102, 0.766, 0.3367], ["N", 0.6704, 0.4063, 0.0093], ["La", 0.2506, 0.2462, 0.9784], ["La", 0.0719, 0.5311, 0.8984], ["O", 0.0227, 0.9397, 0.931], ["O", 0.8707, 0.0911, 0.02], ["Ga", 0.1513, 0.8712, 0.8828], ["O", 0.3234, 0.1893, 0.1665], ["Ga", 0.8229, 0.1108, 0.8651], ["Ga", 0.1591, 0.7446, 0.1043], ["O", 0.1589, 0.93, 0.4709], ["Ga", 0.777, 0.8497, 0.6451], ["N", 0.767, 0.1167, 0.4316], ["Ga", 0.42, 0.1821, 0.2958], ["O", 0.1212, 0.6573, 0.4541], ["O", 0.7824, 0.2535, 0.8933], ["O", 0.6625, 0.9631, 0.635], ["O", 0.4616, 0.8518, 0.5144], ["Ga", 0.5456, 0.496, 0.9942], ["O", 0.9441, 0.9818, 0.3284], ["O", 0.5367, 0.5015, 0.2771], ["Ga", 0.2969, 0.3773, 0.5005], ["O", 0.8086, 0.2729, 0.1653], ["O", 0.3965, 0.4536, 0.9971], ["O", 0.9143, 0.0766, 0.7515], ["N", 0.3509, 0.0446, 0.3479], ["Ga", 0.7018, 0.3734, 0.8571], ["O", 0.5578, 0.3583, 0.7886], ["N", 0.1332, 0.1868, 0.3624], ["Ga", 0.5473, 0.8482, 0.6404], ["O", 0.7378, 0.3982, 0.424], ["O", 0.0991, 0.097, 0.1309], ["Ga", 0.0201, 0.0701, 0.005], ["O", 0.5483, 0.0842, 0.4608], ["O", 0.1975, 0.8023, 0.2475], ["O", 0.926, 0.3146, 0.5139], ["Ga", 0.9001, 0.657, 0.1645], ["O", 0.186, 0.5538, 0.6934], ["La", 0.2975, 0.7171, 0.4272], ["Ga", 0.8047, 0.4128, 0.0968], ["O", 0.3628, 0.6409, 0.8007], ["N", 0.6009, 0.6211, 0.8776]]}, "structure_after_r2scan": {"lattice_angstrom": [[12.268, -0.016, 0.166], [-0.016, 11.725, 0.058], [0.166, 0.058, 12.076]], "sites_fractional": [["La", 0.387, 0.4281, 0.7809], ["Ga", 0.5854, 0.8993, 0.1376], ["Ga", 0.7883, 0.2663, 0.4807], ["Ga", 0.6252, 0.6072, 0.5454], ["La", 0.9049, 0.5118, 0.401], ["O", 0.1963, 0.6065, 0.0464], ["O", 0.957, 0.564, 0.5764], ["O", 0.3419, 0.2016, 0.8275], ["O", 0.8769, 0.874, 0.5373], ["Ga", 0.2303, 0.6855, 0.7429], ["N", 0.3076, 0.056, 0.5792], ["Ga", 0.6565, 0.0966, 0.5549], ["O", 0.7686, 0.8536, 0.7961], ["N", 0.7465, 0.4611, 0.7213], ["Ga", 0.83, 0.9738, 0.4292], ["Ga", 0.4849, 0.7158, 0.8343], ["O", 0.8034, 0.6729, 0.0436], ["Ga", 0.3944, 0.4703, 0.3275], ["N", 0.3463, 0.3197, 0.3563], ["Ga", 0.0612, 0.297, 0.4482], ["O", 0.6851, 0.2434, 0.6019], ["N", 0.5094, 0.8642, 0.7921], ["N", 0.6661, 0.7207, 0.6397], ["O", 0.681, 0.0632, 0.8892], ["O", 0.8504, 0.7365, 0.2922], ["N", 0.111, 0.7232, 0.8356], ["Ga", 0.3006, 0.172, 0.6866], ["O", 0.3486, 0.5292, 0.4669], ["Ga", 0.713, 0.6189, 0.7646], ["N", 0.1916, 0.3913, 0.1496], ["O", 0.1442, 0.203, 0.6825], ["O", 0.562, 0.1858, 0.2508], ["Ga", 0.1296, 0.3618, 0.7038], ["O", 0.6463, 0.8475, 0.0026], ["O", 0.5464, 0.6254, 0.077], ["O", 0.0885, 0.1638, 0.9043], ["O", 0.4485, 0.9377, 0.1194], ["O", 0.0089, 0.5893, 0.2508], ["Ga", 0.6411, 0.0727, 0.3269], ["Ga", 0.2191, 0.9257, 0.6189], ["O", 0.0003, 0.4138, 0.7654], ["La", 0.6867, 0.1761, 0.0653], ["La", 0.0292, 0.8121, 0.3642], ["Ga", 0.2256, 0.2779, 0.2589], ["Ga", 0.0542, 0.4538, 0.1844], ["La", 0.9567, 0.1601, 0.2421], ["Ga", 0.4216, 0.998, 0.4803], ["Ga", 0.4959, 0.6444, 0.2145], ["Ga", 0.2969, 0.5127, 0.1106], ["O", 0.6963, 0.9073, 0.3939], ["O", 0.9524, 0.4624, 0.0669], ["O", 0.5466, 0.4854, 0.5868], ["O", 0.0015, 0.3629, 0.3067], ["Ga", 0.8954, 0.4984, 0.7029], ["O", 0.3494, 0.3147, 0.627], ["N", 0.1431, 0.3943, 0.5371], ["Ga", 0.2194, 0.0723, 0.4342], ["Ga", 0.6377, 0.92, 0.8579], ["O", 0.5882, 0.7689, 0.239], ["O", 0.265, 0.7777, 0.6229], ["O", 0.7882, 0.5155, 0.2212], ["O", 0.2021, 0.3912, 0.846], ["Ga", 0.6642, 0.6914, 0.0038], ["Ga", 0.0629, 0.0985, 0.7686], ["O", 0.865, 0.6275, 0.7962], ["Ga", 0.6752, 0.4856, 0.3194], ["Ga", 0.6301, 0.3783, 0.6573], ["N", 0.351, 0.5963, 0.2361], ["O", 0.6794, 0.0067, 0.1898], ["O", 0.1594, 0.9702, 0.7552], ["O", 0.2213, 0.8612, 0.0144], ["La", 0.9106, 0.7869, 0.9078], ["O", 0.6808, 0.6264, 0.4055], ["La", 0.2805, 0.9788, 0.1634], ["O", 0.0039, 0.7393, 0.0805], ["Ga", 0.11, 0.5523, 0.5609], ["Ga", 0.7086, 0.7691, 0.331], ["N", 0.677, 0.4071, 0.0119], ["La", 0.2426, 0.2436, 0.9807], ["La", 0.0737, 0.533, 0.9093], ["O", 0.0242, 0.9375, 0.9305], ["O", 0.8684, 0.083, 0.0157], ["Ga", 0.1509, 0.8683, 0.8813], ["O", 0.3224, 0.1878, 0.1665], ["Ga", 0.8262, 0.1105, 0.8624], ["Ga", 0.1532, 0.7456, 0.1027], ["O", 0.1567, 0.9265, 0.4747], ["Ga", 0.7723, 0.8492, 0.643], ["N", 0.7608, 0.1195, 0.4264], ["Ga", 0.4183, 0.1787, 0.2934], ["O", 0.1281, 0.6606, 0.4536], ["O", 0.7984, 0.2588, 0.893], ["O", 0.6595, 0.964, 0.6329], ["O", 0.4637, 0.8483, 0.5163], ["Ga", 0.5489, 0.4914, 0.9949], ["O", 0.9424, 0.9835, 0.3277], ["O", 0.5392, 0.4979, 0.278], ["Ga", 0.2959, 0.3783, 0.5012], ["O", 0.8129, 0.2716, 0.167], ["O", 0.4016, 0.4492, 0.0001], ["O", 0.9192, 0.0725, 0.7508], ["N", 0.3501, 0.0373, 0.3481], ["Ga", 0.7091, 0.3737, 0.86], ["O", 0.566, 0.3535, 0.7986], ["N", 0.1331, 0.1846, 0.3636], ["Ga", 0.5461, 0.8478, 0.641], ["O", 0.7356, 0.4027, 0.4278], ["O", 0.0986, 0.1019, 0.1249], ["Ga", 0.0163, 0.0695, 0.0054], ["O", 0.5437, 0.0872, 0.4601], ["O", 0.1846, 0.805, 0.2439], ["O", 0.9237, 0.3136, 0.5108], ["Ga", 0.8965, 0.6556, 0.1631], ["O", 0.1913, 0.5451, 0.6862], ["La", 0.3, 0.7203, 0.4247], ["Ga", 0.8063, 0.4151, 0.0995], ["O", 0.3658, 0.636, 0.7992], ["N", 0.6006, 0.6178, 0.8767]]}, "run_times": ["r²SCAN and HSE06 on the channel's crystal in our DFT code (4 atoms): 11 s on 16 vCPUs (Intel Xeon).", "melt, quench and vibrations of the glass with PET-MAD, 6 runs (118 atoms): 1,920 to 2,271 s each on 4 vCPUs (AMD EPYC).", "r²SCAN relaxation of the glass in our DFT code, 6 runs (118 atoms): 245 to 579 s each on 16 vCPUs (AMD EPYC, Intel Xeon).", "levels of the glass in our DFT code, once with HSE06 and twice with dielectric-dependent PBE0, 6 runs (118 atoms): 449 to 934 s each on 16 vCPUs (AMD EPYC, Intel Xeon).", "melt and quench of the insulator on the channel with PET-MAD, 10 runs (306 atoms): 1,355 to 2,861 s each on 16 vCPUs (AMD EPYC).", "r²SCAN relaxation of the stack in our DFT code, 10 runs (396 atoms): 473 to 1,225 s each on 16 vCPUs (AMD EPYC, Intel Xeon)."]}